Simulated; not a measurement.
{"formula": "Pd(BF4)F", "space_group": "P4/n", "property": "Bader charges", "method": {"name": "r²SCAN, with Bader's analysis of the density", "program": "our DFT code", "known_error": "In our tests on over 100 crystals, our DFT code's and VASP's mean charges of an element differed by 0.01 e in the median, and by about 0.3 e at most, in perchlorates, where our DFT code's match a calculation with all the electrons."}, "notes": ["Sites are numbered by element in the order of the structure's list, and are given only where an element's atoms differ by 0.05 e or more.", "A Bader charge is not an oxidation state: in a salt it's usually smaller, and in an alloy it also counts how the atoms share the space.", "Our own script averages the atoms' charges, and gives any maximum of the density on a bond between two like atoms of a non-metal or metalloid to those atoms.", "The remaining notes are on the crystal's structure and ground state.", "r²SCAN can choose the wrong magnetic order, or give one to a crystal that really has none."], "caution": "The crystal's structure or ground state is in some doubt; see the notes after the results.", "structure": {"origin_choice": 2, "cell": {"a": 6.504, "c": 4.145}, "sites": [["Pd", "2c", 0.25, 0.25, 0.183], ["B", "2a", 0.25, 0.75, 0], ["F", "2c", 0.25, 0.25, 0.6833], ["F", "8g", 0.0876, 0.6827, 0.8041]], "relaxed_in": "r²SCAN", "starting_structure": "a calculated one, made by putting other elements into a structure from the Materials Project or the Crystallography Open Database and relaxing it with the learned potential PET-OMat"}, "values": {"mean_charges_e": {"Pd": 1.41, "B": 2.52, "F": -0.79}, "charges_of_unlike_sites_e": {"F1": -0.68, "F2": -0.81}, "mean_basin_volumes_Å3": {"Pd": 15.0, "B": 1.0, "F": 14.3}}, "ground_state": {"method": "r²SCAN", "program": "our DFT code", "energy_above_hull_meV_per_atom": 0, "magnetic_order": "antiferromagnetic"}, "notes_on_the_results": {"notes": ["The remaining notes are on the crystal's structure and ground state.", "Without a U, the gap in r²SCAN of a compound with moments on an open d shell can be several times too narrow."]}, "run_times": {"this_property": ["Our DFT code, r²SCAN single point with Bader charges (28 atoms, 108 k-points, spin-polarised): 29 s on 16 vCPUs (AMD EPYC)."]}}